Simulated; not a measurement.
{"formula": "Ba2Ag(PO4)2", "space_group": "C2/m", "property": "magnetic ground state among collinear orders", "method": {"name": "r²SCAN", "program": "dft", "known_error": "On insulators without a U in our tests, it told rightly whether a magnet has a net moment or is an antiferromagnet in 124 of 135, missed measured ordered moments by 0.4 μB on average, and gave an order to 9 of 22 that really have none. Its competing phases and elements may have used one too. Put on one zero, their energies agreed within 0.13 meV per atom in nine of ten, but about one magnetic run in fifty ended in another state."}, "notes": ["The moments are spins alone, and a site's is that within a sphere whose radius is about 0.4 of its atom's shortest bond.", "A label such as O3 counts that element's sites, in the structure's order."], "caution": "Some of these results are doubtful; see the notes after them.", "values": {"magnetic_order": "antiferromagnetic", "kind_of_order_is_decided_in_this_method": true, "net_moment_μB_per_formula_unit": 0.0, "site_moments_μB": {"Ag": [0.44, -0.44], "O3": [0.08, -0.08]}, "list_of_orders": [{"order": "the ground state's order (spins opposed in all of the Ag–Ag pairs at 5.31 Å, half at 6.70 Å and none at 6.88 Å)", "energy_meV_per_magnetic_atom": -40}, {"order": "spins opposed in all of the Ag–Ag pairs at 5.31 Å, half at 6.70 Å and all at 6.88 Å", "energy_meV_per_magnetic_atom": -40}, {"order": "spins opposed in none of the Ag–Ag pairs at 5.31 Å, all at 6.70 Å and none at 6.88 Å", "energy_meV_per_magnetic_atom": -1.1}, {"order": "spins opposed in none of the Ag–Ag pairs at 5.31 Å, all at 6.70 Å and all at 6.88 Å", "energy_meV_per_magnetic_atom": -1.1}, {"order": "parallel spins", "energy_meV_per_magnetic_atom": 0}]}, "structure": {"cell": {"a": 12.289, "b": 5.302, "c": 6.878, "beta": 104.54}, "sites": [["Ag", "2a", 0, 0, 0], ["Ba", "4i", 0.3281, 0, 0.2878], ["P", "4i", 0.3589, 0, 0.7936], ["O", "4i", 0.242, 0, 0.6457], ["O", "4i", 0.4514, 0, 0.6829], ["O", "8j", 0.1348, 0.2649, 0.067]], "relaxed_in": "r²SCAN", "starting_structure": "a calculated one, made by putting other elements into a structure from the Materials Project or the Crystallography Open Database and relaxing it with the learned potential PET-OMat"}, "ground_state": {"method": "r²SCAN", "program": "dft", "energy_above_hull_meV_per_atom": 0}, "notes_on_the_results": {"notes": ["By their coarse meshes of k-points, the list's energies can be several meV off.", "Spins are opposed in all of the Ag–Ag pairs at 5.30 Å and in half at 6.69 Å. The spins form alternating (110) layers, 4.8 Å apart.", "This is the lowest state found from seven collinear starts. The list's distances and energies, per Ag, are from rougher runs with fewer k-points, on the structure relaxed from parallel spins. With the two compared states relaxed and with the full k-points, this state lies 41 meV per Ag below parallel spins. The list leaves out further states, from 0.0 up.", "Without a U, the gap in r²SCAN of a compound with moments on an open d shell can be several times too narrow."]}}